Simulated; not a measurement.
{"formula": "BaLa2In2O7", "space_group": "P4_2/mnm", "property": "vacancy", "of": {"defect": "La vacancy", "charge": 0}, "method": {"name": "r²SCAN supercell, relaxed in a fixed cell", "program": "dft", "known_error": "In 25 pure metals the vacancy's energy was 0.3 eV from the measured one on average and up to 1.1 eV off, and five vacancies other than O's in compounds with a gap were 0.2 to 1.1 eV too low; no alloy or metallic compound was checked, and of magnetic compounds only two oxides, whose O vacancies were 0.3 and 0.9 eV too high."}, "notes": ["It is in a supercell of 192 atoms that repeats every 11.9 Å.", "In the compound the chemical potential of La is at most its element's, and wherever it is lower, the vacancy costs less by as much.", "Only the neutral defect was calculated, though in a crystal with a gap a charged one may cost less.", "The remaining notes are on the crystal's structure and ground state.", "The gap in r²SCAN is typically 20 to 30% too narrow, by our tests."], "caution": "Some of these results are doubtful; see the notes after them.", "values": {"formation_energy_with_its_atom_put_in_its_element_eV": 11.85, "the_same_with_no_atom_moved_eV": 14.86, "element_as": "double hcp La (space group P6_3/mmc)", "change_of_net_moment_muB": 1.0}, "structure": {"cell": {"a": 5.942, "c": 20.798}, "sites": [["Ba", "4f", 0.2421, 0.2421, 0], ["La", "8j", 0.2257, 0.2257, 0.1846], ["In", "8j", 0.2424, 0.2424, 0.3989], ["O", "4e", 0, 0, 0.0914], ["O", "4e", 0, 0, 0.3679], ["O", "4g", 0.2969, 0.7031, 0], ["O", "8h", 0, 0.5, 0.1131], ["O", "8j", 0.3136, 0.3136, 0.29]], "relaxed_in": "r²SCAN", "starting_structure": "a measured one from the Crystallography Open Database"}, "ground_state": {"method": "r²SCAN", "program": "dft", "energy_above_hull_meV_per_atom": 0, "magnetic_order": "none"}, "notes_on_the_results": {"notes": ["Relaxing moves the nearest atoms: 7 O by between 0.51 Å inwards and 0.67 Å outwards. That counts only the distance from the site, and the whole move is up to 1.72 Å. The distances that shorten by 0.4 Å or more, to under 3.6 Å, are 2 La–O from 3.54 to 2.70 Å, 1 O–O from 3.64 to 1.33 Å, 1 La–O from 4.45 to 3.24 Å, 2 In–O from 4.70 to 3.27 Å and 2 O–O from 3.49 to 2.95 Å.", "The crystal's gap in r²SCAN is 3.27 eV, and the vacancy leaves 1.0 empty states in it, about 1.0 eV above the valence band.", "Many real oxides, nitrides and halides trap a hole on one or two anions beside a cation's vacancy, and a functional without exact exchange tends to spread it. So such a vacancy's empty levels may lie much deeper in the gap, and nothing here shows that it is a shallow acceptor.", "A learned potential (PET-OMat) gave DFT its first guess, and found no other low minimum by pushing the atoms around this vacancy. Eight further starting structures for DFT had a new bond between two of the vacancy's anions, or one anion moved into the empty site. One of the second kind gave the lowest form. Also relaxed: the same site from its first guess, 0.61 eV higher (its largest move is O's 0.66 Å and its shortest new contact is O–O at 2.51 Å); the same site from a starting structure with bonded anions, 1.09 eV higher (its largest move is O's 1.37 Å and its shortest new contact is O–O at 1.49 Å); the same site from a starting structure with bonded anions, 1.31 eV higher (its largest move is O's 1.05 Å and its shortest new contact is O–O at 1.51 Å); the same site from a starting structure with an anion in the empty site, 1.51 eV higher; the same site from a starting structure with bonded anions, 1.59 eV higher."]}, "run_times": {"this_property": ["Choice of a supercell: 2 s on 16 vCPUs (AMD EPYC).", "The learned potential PET-OMat, relaxations of a supercell with a vacancy (191 atoms, 1 defect position): 4.9 min on 16 vCPUs (AMD EPYC).", "r²SCAN relaxation in a fixed cell, 19 runs (4 k-points): from 2.5 min (191 atoms, 7 steps) to 47 min (191 atoms, spin-polarised, 26 steps) on 16 vCPUs (Intel Xeon), summing to 3.7 h.", "r²SCAN single point, 27 runs: from 11 s (48 atoms, 32 k-points) to 8.6 min (191 atoms, 8 k-points, spin-polarised) on 16 vCPUs (Intel Xeon), summing to 2.1 h.", "r²SCAN single point (48 atoms, 16 k-points): 25 s on 4 vCPUs (Intel Xeon 6975P-C).", "Together these used 94 vCPU-hours.", "Its runs, timed or not, include those on the perfect crystal, but not any shared ones behind its element's energy."]}}